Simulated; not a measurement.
{"formula": "Ba12IrPd6", "space_group": "R-3", "property": "Mössbauer parameters", "of": {"nucleus": "193Ir"}, "method": {"name": "r²SCAN", "program": "dft", "known_error": "These runs use's own PAW data, which differ from the ground state's."}, "notes": ["Spin–orbit coupling is left out, which can move the gradients at and beside Ir. In our tests it moved some heavy elements' by next to nothing, and Bi's in Bi₂Se₃ by over half."], "structure": {"cell": {"a": 14.084, "c": 13.32}, "sites": [["Ba", "18f", 0.0229, 0.2154, 0.3938], ["Ba", "18f", 0.0361, 0.197, 0.8816], ["Ir", "3a", 0, 0, 0], ["Pd", "18f", 0.043, 0.2631, 0.6456]], "relaxed_in": "r²SCAN", "starting_structure": "a calculated one from the Alexandria database"}, "values": {"sites": {"Ir": {"isomer_shift_mm_per_s": 3.27, "quadrupole_splitting_mm_per_s": -1.27, "Vzz_1e21_V_per_m2": -8.26, "asymmetry": 0, "Vzz_axis": "along c"}}}, "ground_state": {"method": "r²SCAN", "program": "dft", "energy_above_hull_meV_per_atom": 45, "magnetic_order": "none"}, "notes_on_the_results": {"notes": ["The parameters are for atoms at rest. Velocities are for the γ ray of 73 keV. The splitting has the sign of eQVzz, for the ground level's tabulated quadrupole moment Q of +751 mb (Stone, IAEA, INDC(NDS)-0833, 2021).", "By Löwdin's projections in the DFT code, Ir's d orbitals hold 8.34 electrons, and dxy + dx²−y² − (dxz + dyz)/2 − dz² is −0.01, with z along the axis of Vzz. These counts move charge from anions to cations, so they compare only between sites with like neighbours, and to about 0.03 electron. A positive imbalance makes Vzz more positive, but uneven p orbitals, which aren't counted, often outweigh it.", "The isomer shift is against Ir metal, from the density at the nucleus by a straight line that is fitted to the measured shifts of 7 sites. So few sites make the known error itself unsure, and five of them are complex ions, which we calculated in salts of our own choice."]}, "run_times": {"this_property": ["r²SCAN single point with electric field gradients (19 atoms, 275 k-points): 83 s on 16 vCPUs (Intel Xeon).", "r²SCAN single point with electric field gradients on a coarser k-mesh as a check (19 atoms, 128 k-points): 2.2 min on 4 vCPUs (Intel Xeon).", "r²SCAN single point (19 atoms, 128 k-points): 38 s on 16 vCPUs (Intel Xeon).", "Together these used 41 vCPU-minutes."]}}